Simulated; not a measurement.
{"formula": "EuCd(OH)2Cl2", "space_group": "P3m1", "property": "orbital make-up of the electronic states", "method": {"name": "r²SCAN, with Löwdin's projections of the states", "program": "our DFT code", "known_error": "In our tests on 61 crystals, our DFT code and VASP agreed within 0.05 eV on a centre and 1 point on a share nine times in ten, but another choice of orbitals often changes a share by 10 to 60% of itself, and typically moves a centre by 0.1 eV, or by 0.3 for an early metal's d and 0.7 for a metal's p."}, "notes": ["Our DFT code projects the states on free atoms' orbitals, made orthogonal by Löwdin's method, and our own script averages over energy, so counts and shares are approximate.", "A shell's centre is the mean energy of the middle 80% of its filled states, over all its element's atoms, and its marks are the means around their 10% and 90% points. Its count includes its share of the bonds, so a formally empty shell has one too.", "What a shell has below the lowest energy that is counted, as in the 2s bands of N, O and F, is left out, so its count can be short.", "In our tests against measurement (in arXiv:1505.05245 and arXiv:2007.11150), r²SCAN put the d states of Zn and Cd 1.6 to 3.2 eV too high.", "Energies are from the Fermi level, and states are counted down to −12 eV, or −17 for Cd 4d. A shell may have gaps between its marks, so its centre is a mean and needn't be a level. Weight in a distant band can pull a mark far out, and the centre too.", "Densities of states are of both spins, and are converged to about 5%, except beside narrow peaks and in dips. Those at the Fermi level are averaged over about 0.1 eV, so beside a steep edge they take in its tail.", "The rest of the states lies in shells that aren't named, such as most elements' outer s, or in no orbital, as between the atoms. Most metals' empty p shells aren't projected on, so their neighbours' counts and shares take in part of that weight.", "The d shell of Eu is wide enough to take in part of the neighbours' states, so its weight in the filled states and at the Fermi level can be too high.", "These states are calculated without spin–orbit coupling, which would split Eu 4f.", "The remaining notes are on the crystal's structure and ground state.", "r²SCAN can make the volume of a compound of divalent Eu 5% too small.", "r²SCAN can choose the wrong magnetic order in a metal."], "caution": "Some of these results are doubtful; see the notes after them.", "values": {"filled_shells": {"Eu 5d": {"electrons_per_atom": 0.9, "centre_eV": -5.87, "lower_mark_eV": -8.4, "upper_mark_eV": -4.0}, "Eu 4f": {"electrons_per_atom": 6.9, "centre_eV": -0.25, "lower_mark_eV": -0.4, "upper_mark_eV": -0.1}, "Cd 4d": {"electrons_per_atom": 10.0, "centre_eV": -9.99, "lower_mark_eV": -10.3, "upper_mark_eV": -9.1}, "O 2p": {"electrons_per_atom": 5.0, "centre_eV": -6.27, "lower_mark_eV": -9.2, "upper_mark_eV": -4.4}, "H 1s": {"electrons_per_atom": 0.3, "centre_eV": -8.78, "lower_mark_eV": -9.9, "upper_mark_eV": -7.3}, "Cl 3p": {"electrons_per_atom": 5.6, "centre_eV": -5.33, "lower_mark_eV": -6.5, "upper_mark_eV": -4.4}}, "states_at_the_fermi_level_per_eV_per_atom": 0.31, "mean_states_per_eV_per_atom_in_ranges_from_the_fermi_level": {"−1.5 to 0 eV": 0.58, "−0.3 to 0 eV": 2.01, "0 to 0.3 eV": 0.086, "0 to 1.5 eV": 0.088}, "shares_at_the_fermi_level_percent": {"Eu 4f": 90, "Eu 5d": 2, "Cl 3p": 1, "O 2p": 1, "the rest": 5}, "states_at_the_fermi_level_per_eV_per_atom_of_its_element": {"Eu 5d": 0.04, "Eu 4f": 2.26, "Cd 4d": 0.0, "O 2p": 0.015, "H 1s": 0.003, "Cl 3p": 0.018}}, "structure": {"cell": {"a": 3.919, "c": 9.91}, "sites": [["Eu", "1a", 0, 0, 0], ["Cd", "1b", "1/3", "2/3", 0.4906], ["O", "1c", "2/3", "1/3", 0.0768], ["O", "1c", "2/3", "1/3", 0.5502], ["H", "1c", "2/3", "1/3", 0.1745], ["H", "1c", "2/3", "1/3", 0.648], ["Cl", "1a", 0, 0, 0.3153], ["Cl", "1b", "1/3", "2/3", 0.8097]], "relaxed_in": "r²SCAN", "starting_structure": "a calculated one from the Open Quantum Materials Database"}, "ground_state": {"method": "r²SCAN", "program": "our DFT code", "energy_above_hull_meV_per_atom": 24, "magnetic_order": "ferromagnetic", "kind_of_order_is_decided_in_this_method": false}, "notes_on_the_results": {"notes": ["Averaged over about 0.1 eV, the curve that gives the ranges' means has 0.555 at its own Fermi level, so the figures at the Fermi level depend much on how the states are smeared and sampled.", "Within 1.5 eV of the Fermi level the density of states, per eV and atom and averaged over about 0.1 eV, is highest (2.86) at −0.25 eV. It stays above half of that from −0.38 to −0.12 eV. Unaveraged, it is under 0.002, as in a gap or a very light band, from about −4.16 to −0.56 eV.", "The remaining notes are on the crystal's structure and ground state.", "Going by its formulas, the lowest mixture of competing phases holds more trivalent Eu than the crystal does. r²SCAN binds that ion too weakly, and so puts the crystal too low against that mixture.", "The magnetic order is undecided, since the lowest states are too close to rank with confidence.", "r²SCAN puts europium's filled 4f states too high, which often closes a gap, and then makes its magnetic order unreliable. In that functional the crystal's electrons nearly fill whole bands, so the real one may well be a semiconductor."]}, "run_times": {"this_property": ["Our DFT code, r²SCAN single point with density of states (8 atoms, 484 k-points, 2,527-point k-mesh for the density of states, spin-polarised): 3.0 min on 16 vCPUs (Intel Xeon)."]}}